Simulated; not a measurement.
{"material": "amorphous Si₆₃Ba₃₇ oxynitride with 51% N", "nominal_atomic_percent": {"Ba": 16.1, "N": 28.81, "O": 27.68, "Si": 27.41}, "how_its_cells_were_made": "The learned potential PET-MAD-S 1.6 cooled 6 melts of about 100 atoms (starting temperature 3600 to 4300 K) at 80 to 94 K/ps, with its pressure corrected to DFT's, to 45% of their starting temperature, and then to 300 K in a few ps. VASP, in r²SCAN+rVV10 without spin, then relaxed each glass's atoms and volume at 0 K. Springs kept the hot anions from pairing. So fast a quench leaves more disorder than a real glass has, and the composition may really crystallise or unmix.", "cell": "Number 3 of 6. One cell's values scatter about the glass's.", "atoms_in_the_cell": {"Ba": 15, "N": 28, "O": 27, "Si": 27}, "structure": {"method": "A learned potential's quench, last relaxed in r²SCAN+rVV10 by our DFT code.", "cubic_cell_side_angstrom": 11.473, "positions_angstrom": {"Ba": [[10.44, 11.34, 4.45], [8.15, 5.6, 7.49], [1.91, 1.75, 6.99], [1.91, 8.71, 6.68], [11.22, 6.62, 3.97], [8.75, 3.59, 4.07], [5.59, 4.45, 1.61], [6.8, 9.4, 7.64], [5.32, 9.39, 0.61], [4.63, 5.94, 9.32], [8.77, 1.17, 8.33], [10.22, 9.36, 0.99], [9.97, 1.96, 0.22], [5.57, 2.58, 6.26], [2.69, 1.06, 0.79]], "N": [[1.98, 6.57, 8.37], [9.99, 6.85, 1.55], [6.0, 0.29, 1.78], [5.23, 11.26, 4.47], [10.63, 4.12, 2.35], [7.64, 1.07, 4.1], [11.08, 9.21, 8.43], [8.04, 5.24, 2.09], [2.68, 9.63, 1.0], [6.53, 7.5, 5.65], [9.96, 3.81, 8.54], [9.63, 4.47, 11.22], [3.2, 8.88, 3.85], [3.36, 3.64, 5.33], [5.07, 2.21, 11.27], [1.57, 2.94, 3.26], [3.83, 6.97, 1.66], [4.45, 2.31, 3.12], [3.18, 11.31, 3.07], [4.07, 0.73, 8.97], [3.28, 9.4, 9.8], [10.78, 6.55, 9.42], [1.12, 2.98, 0.59], [9.08, 7.98, 7.51], [4.45, 6.12, 4.19], [1.96, 6.12, 5.63], [0.79, 4.75, 10.06], [1.8, 7.24, 11.11]], "O": [[1.49, 5.44, 1.92], [7.5, 2.17, 1.44], [10.67, 0.2, 9.78], [0.71, 9.75, 10.74], [6.7, 4.75, 5.33], [1.56, 11.13, 8.64], [8.21, 7.86, 3.32], [9.43, 10.68, 6.76], [7.27, 6.08, 9.93], [7.39, 0.69, 10.71], [8.97, 0.0, 2.03], [8.93, 8.34, 10.21], [2.93, 10.88, 5.9], [3.1, 4.93, 11.43], [6.27, 8.42, 9.97], [6.84, 0.29, 6.59], [5.09, 3.31, 8.67], [2.8, 2.82, 9.9], [10.76, 2.17, 6.46], [5.7, 8.29, 3.17], [11.03, 8.92, 5.63], [4.59, 5.68, 6.6], [0.88, 4.14, 7.25], [7.43, 7.67, 0.75], [7.44, 9.84, 4.76], [0.68, 9.94, 2.88], [10.14, 4.79, 5.95]], "Si": [[6.85, 11.37, 5.02], [4.41, 2.26, 9.7], [5.74, 6.06, 5.39], [6.42, 1.36, 0.32], [7.61, 0.78, 2.44], [2.17, 8.95, 11.05], [10.09, 9.23, 6.92], [10.5, 4.79, 9.86], [7.49, 7.52, 10.56], [4.19, 7.54, 3.21], [6.95, 8.35, 4.26], [10.71, 3.7, 7.03], [3.13, 10.9, 9.17], [3.69, 10.5, 4.53], [3.42, 5.33, 5.36], [8.34, 6.89, 1.97], [0.8, 3.84, 2.04], [2.54, 6.23, 0.9], [9.68, 5.11, 1.3], [9.96, 7.94, 8.96], [4.78, 0.65, 3.02], [2.27, 9.84, 2.59], [1.9, 3.82, 10.87], [3.08, 2.95, 3.83], [1.54, 5.59, 7.14], [0.17, 10.49, 9.37], [1.01, 6.41, 9.77]]}}, "density": {"method": "The volume that VASP's r²SCAN+rVV10 gave after the learned potential's quench.", "known_error": "It was 4% from the measured density (root mean square) in 45 oxide glasses and dense films.", "g_per_cm3": 4.01}, "thermal_conductivity": {"method": "Calculated by the harmonic theory of Allen and Feldman, in r²SCAN+rVV10 without spin, by our plane-wave PAW DFT code. That relaxed the cell's atoms again at its volume, to 0.003 eV/Å, and found its force constants by perturbation theory, at 500 eV and Γ. They were interpolated to 4×4×4 wavevectors, with the long-ranged forces of the Born charges. A mode's diffusivity sums its couplings to the others by the heat flux, and we gave that sum's delta function a Gaussian's standard deviation of 1.4 meV, which is four spacings of the lower half of the modes. The modes have Bose–Einstein statistics, and the structure is frozen at every temperature. Anharmonicity, the long free paths of sound waves, any electrons' heat and a film's interfaces are left out.", "known_error": "It usually reads low, and it failed its check on films. For about 55 bulk oxide glasses at room temperature, it gave a median 0.8 of the measured value, and 0.65 to 1.1 for eight in ten. About a quarter of those were measured as diffusivities, which we multiplied by our own heat capacities. For 19 oxide and nitride films the median was 0.8 too, but that range was 0.5 to 1.6, and it predicted the changes between one laboratory's films no better than assuming none. In–Zn and In–Ga–Zn oxides read 0.45 to 0.75, and no oxide of Hf or Zr could be checked. Other temperatures are nearly unchecked, and the cold values can be much lower still, as Si₃N₄'s was at 100 K.", "at_300_k_w_per_m_k": 0.51, "along_x_y_and_z_at_300_k_w_per_m_k": [0.469, 0.569, 0.492], "by_temperature_w_per_m_k": {"100 K": 0.287, "150 K": 0.372, "200 K": 0.432, "250 K": 0.476, "300 K": 0.51, "400 K": 0.557, "500 K": 0.586, "600 K": 0.604}}, "dielectric_response": {"method": "Perturbation theory in r²SCAN+rVV10 by our DFT code, on a shifted 2×2×2 mesh, with the ions' part from the harmonic modes at Γ. One soft mode can dominate that part in a cell.", "known_error": "These weren't themselves checked against measurements. In 356 oxide cells both constants were a median 2% above those of a method in VASP, whose static constant erred by about 25% against measured oxides. That one was 1.6 to 1.8 times too high for five of nine films with much La or Zr, and only 0.4 to 0.6 of the four highest measured constants, those of Nb₂O₅, SrTa₂O₆, LaLuO₃ and a bismuth borate.", "electronic_dielectric_constant": 3.43, "static_dielectric_constant": 11.1, "mean_born_charges_e": {"Ba": 2.68, "N": -2.32, "O": -2.01, "Si": 2.93}}, "run_times": ["r²SCAN+rVV10 relaxation, perturbation theory with a field and Allen–Feldman sums in our DFT code (97 atoms): 429 s on 16 vCPUs (AMD EPYC)."]}